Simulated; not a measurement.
{"formula": "LaRu2As2", "space_group": "I4/mmm", "property": "surface energy and work function", "of": {"face": "(1 0 1)", "termination": "As, with Ru at 0.44 Å beneath it as cut"}, "method": {"name": "r²SCAN on a slab", "program": "dft", "known_error": "In our r²SCAN tests, work functions were 0.2 eV too low on average and up to 0.7 (37 faces of 16 crystals), and five elements' mean surface energies within 21% of measurement; compounds' are untested."}, "notes": ["The surface stress is rough: in our test on one face of a metal, it went from 0.8 to 1.9 N/m with the mesh and the thickness.", "The cut breaks 16.4 La–As (3.32 Å), 8.2 La–Ru (3.44 Å), 8.2 Ru–As (2.42 Å) and 8.2 Ru–Ru (2.95 Å) bonds per nm², for the two new faces together.", "The slab is bare and stoichiometric. A learned potential (PET-OMat) chose its cut and starting positions, from which r²SCAN relaxed it. A reconstruction may have been missed, and no other thickness was tried."], "caution": "Some of these results are doubtful; see the notes after them.", "structure": {"cell": {"a": 4.175, "c": 10.941}, "sites": [["La", "2a", 0, 0, 0], ["Ru", "4d", 0, 0.5, 0.25], ["As", "4e", 0, 0, 0.362]], "relaxed_in": "r²SCAN", "starting_structure": "a calculated one from the Materials Project", "slab": {"atoms": 20, "thickness_A": 15.6, "surface_cell": {"a": 4.18, "b": 6.22, "gamma": 109.6}}}, "values": {"surface_energy_J_per_m2": 1.37, "work_function_eV": 4.52, "tensile_surface_stress_averaged_over_directions_N_per_m": 1.9, "outer_atoms_move_out_from_slab_middle_A": {"As": 0.04}}, "ground_state": {"method": "r²SCAN", "program": "dft", "energy_above_hull_meV_per_atom": 8, "magnetic_order": "none"}, "notes_on_the_results": {"notes": ["Another cut of this face, which the learned potential puts about as low or lower, wasn't calculated to the end or failed a check."]}, "run_times": {"this_property": ["The learned potential PET-OMat, first guess at the structure, which DFT may not use (5 atoms): 8 s on 4 vCPUs (AMD EPYC).", "The learned potential PET-OMat, screening and relaxations of candidate slabs, 3 runs (at most 112 atoms): from 46 s (1 face) to 2.6 min (12 faces) on 16 vCPUs (AMD EPYC), summing to 4.2 min.", "r²SCAN relaxation in a fixed cell, 5 runs (cell with vacuum): from 17 s (15 atoms, 81 k-points, 5 steps) to 83 s (30 atoms, 45 k-points, 8 steps) on 16 vCPUs (AMD EPYC), summing to 4.8 min.", "r²SCAN single point, 4 runs: from 41 s (5 atoms, 2,028 k-points) to 71 s (5 atoms, 2,184 k-points) on 4 vCPUs (AMD EPYC), summing to 3.6 min.", "r²SCAN single point, 6 runs: from 18 s (10 atoms, 1,105 k-points) to 81 s (40 atoms, 65 k-points, cell with vacuum) on 16 vCPUs (AMD EPYC), summing to 4.5 min.", "Together these used 3.8 vCPU-hours.", "These runs were for 5 cuts of its faces together."]}}